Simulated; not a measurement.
{"formula": "Li2HgGeF8", "space_group": "C2/m", "property": "relaxed structure and formation energy", "method": {"name": "r²SCAN", "program": "dft", "known_error": "On oxides and halides in our tests, it missed measured formation enthalpies by 0.07 eV per atom and volumes by 1% on average. Its competing phases and elements may have used any of our builds. Put on one zero, their energies agreed within 0.13 meV per atom in nine of ten, but about one magnetic run in fifty ended in another state."}, "notes": ["A learned potential took the relaxation's first steps, and DFT finished it. No distortion of lower symmetry was looked for, except any that an order of spins or orbitals brings, so the crystal may be unstable against one.", "The values with spin–orbit coupling rest on a further run, with no atom moved. All the others leave it out.", "The hull is built from a list of measured and predicted phases of these elements, in the same method. Most of those were relaxed by a learned potential and then loosely by DFT, which in a few left the potential's cell as it was.", "A label such as F1 counts that element's sites, in the structure's order.", "Our list of phases has no other structure of this formula, so none was compared.", "The gap of a halide in r²SCAN is typically 25 to 35% too narrow, by our tests."], "values": {"formation_energy_eV_per_atom": -2.581, "energy_above_hull_meV_per_atom": 49, "cohesive_energy_eV_per_atom": 3.79, "band_gap_eV": 3.58, "gap_is_direct": false, "least_direct_gap_eV": 4.33, "density_g_per_cm3": 5.09, "volume_Å3_per_atom": 11.93, "magnetic_order": "none", "formation_energy_with_spin_orbit_eV_per_atom": -2.577, "band_gap_with_spin_orbit_eV": 3.5, "least_direct_gap_with_spin_orbit_eV": 4.14, "dimensions_of_bonding": 3, "is_polar": false, "nearest_neighbours_Å": {"Ge–F": 1.78, "Li–F": 1.97, "Hg–F": 2.06}, "neighbours": {"Li": "6 F (5 at 1.97 to 2.11 and 1 at 2.55 Å) [LiF₆ octahedron, uneven bonds, angles 72 to 108°]", "Hg": "6 F (2 at 2.06 and 4 at 2.49 Å, the nearest two 180° apart)", "Ge": "6 F (2 at 1.78 and 4 at 1.82 Å) [GeF₆ octahedron]", "F1": "1 Ge at 1.78 Å and 2 Li at 2.06 and 2.55 Å", "F2": "1 Hg at 2.06 Å and 2 Li at 2.07 and 2.11 Å", "F3": "1 Ge at 1.82 Å, 1 Li at 1.97 Å and 1 Hg at 2.49 Å"}, "shortest_distances_of_other_pairs_Å": {"Li–Li": 3.39, "Hg–Ge": 3.43, "Li–Ge": 3.47, "Li–Hg": 3.6}, "lowest_mixture_of_other_formulas": [{"formula": "Li2GeF6", "space_group": "P4_2/mnm", "share_of_atoms": 0.75, "formation_energy_eV_per_atom": -2.968, "structure_is_from": "the Materials Project"}, {"formula": "HgF2", "space_group": "Fm-3m", "share_of_atoms": 0.25, "formation_energy_eV_per_atom": -1.614, "structure_is_from": "the Materials Project"}], "energy_above_that_mixture_meV_per_atom": 49}, "structure": {"cell": {"a": 6.584, "b": 6.354, "c": 6.864, "beta": 94.48}, "sites": [["Li", "4i", 0.4773, 0, 0.7525], ["Hg", "2a", 0, 0, 0], ["Ge", "2c", 0, 0, 0.5], ["F", "4i", 0.2706, 0, 0.5117], ["F", "4i", 0.3135, 0, -0.0017], ["F", "8j", 0.0082, 0.2004, 0.6898]], "relaxed_in": "r²SCAN", "before_relaxation": {"source": "a calculated one from the Alexandria database", "space_group": "C2/m", "cell": {"a": 6.702, "b": 6.548, "c": 6.953, "beta": 93.55}, "sites": [["Li", "4i", 0.4782, 0, 0.7532], ["Hg", "2a", 0, 0, 0], ["Ge", "2c", 0, 0, 0.5], ["F", "4i", 0.27, 0, 0.513], ["F", "4i", 0.3144, 0, 0.0008], ["F", "8j", 0.0041, 0.1984, 0.6902]]}}, "notes_on_the_results": {"notes": ["Through its 6 F, Li shares edges with 2 Li, and corners with 4 Hg and 4 Ge. Through its 6 F, Hg shares edges with 2 Ge, and corners with 8 Li. Through its 6 F, Ge shares edges with 2 Hg, and corners with 8 Li.", "The formation energy is relative to bcc Li, solid Hg, diamond Ge and F₂ molecules.", "No moments survive from a start with parallel spins.", "The band gap is indirect, from the zone-boundary point k = (0.5, 0.5, −0.5) to Γ. The least direct gap lies at Γ. Here k is in the reciprocal axes of the conventional cell."]}, "run_times": {"relaxation_and_ground_state": ["The learned potential PET-MAD, first guess at the structure, which DFT may not use (12 atoms): 11 s on 4 vCPUs (AMD EPYC).", "r²SCAN single point, 3 runs (12 atoms): from 8 s (45 k-points) to 17 s (64 k-points, spin-polarised) on 4 vCPUs (Intel Xeon), summing to 37 s.", "r²SCAN relaxation (12 atoms, 64 k-points, 8 steps): 16 s on 4 vCPUs (Intel Xeon).", "r²SCAN single point with band energies (12 atoms, 64 k-points, bands at 133 k-points): 3 s on 16 vCPUs (AMD EPYC).", "r²SCAN single point with band energies (12 atoms, 64 k-points, bands at 42 k-points): 13 s on 4 vCPUs (Intel Xeon).", "r²SCAN+SOC single point with band energies (12 atoms, 45 k-points, bands at 12 k-points): 9 s on 16 vCPUs (Intel Xeon).", "Together these used 8.3 vCPU-minutes."]}}